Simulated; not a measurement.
{"formula": "C12H16CaK2N12O16", "space_group": "C2/m", "property": "point defect", "of": {"defect": "K on Ca's site"}, "method": {"name": "r²SCAN+rVV10 supercell at one k-point, searched from several starting structures in PBEsol, corrected for its size, and set against HSE06's band edges", "program": "VASP 6.6.1, with our DFT code for the band edges and the permittivity, and pydefect 0.10.1 for the correction"}, "notes": ["Charges from +1 to −1 were calculated, in a supercell of 118 atoms whose images lie 10.5 Å apart. There, at one mean-value k-point, away from Γ, VASP relaxed eight defect structures with PBEsol, and then, with r²SCAN+rVV10, the best at each charge that the defect held. A relaxation stops, often at its first step in the second functional, once it is predicted to gain under 4 meV more in the first or 8 meV in the second, and that gain is counted. One that runs out of steps may have up to 50 meV left. The size correction (after Kumagai and Oba) uses a static permittivity of 4.0 to 9.0 by axis.", "Only the nearest neighbours are listed, so longer bonds may be left out.", "The remaining notes are on the crystal's structure and ground state.", "The gap in r²SCAN+rVV10 is typically 20 to 30% too narrow, by our tests."], "caution": "Some of these results are doubtful; see the notes after them.", "values": {"stable_charges": null, "transition_levels": null, "formation_energy_with_fermi_level_at_valence_band_top_eV": null, "formation_energy_with_fermi_level_in_mid_gap_eV": null}, "structure": {"cell": {"a": 10.487, "b": 16.267, "c": 6.841, "beta": 97.97}, "sites": [["K", "4i", 0.3602, 0, 0.2213], ["Ca", "2a", 0, 0, 0], ["C", "4g", 0, 0.3208, 0], ["C", "4h", 0, 0.3141, 0.5], ["C", "8j", 0.1024, 0.1832, 0.5909], ["C", "8j", 0.1032, 0.1901, 0.0906], ["O", "4g", 0, 0.3962, 0], ["O", "4h", 0, 0.3894, 0.5], ["O", "4i", 0.1058, 0, 0.3318], ["O", "4i", 0.1923, 0, 0.8579], ["O", "8j", 0.1997, 0.1476, 0.676], ["O", "8j", 0.1999, 0.1538, 0.1748], ["N", "4g", 0, 0.1489, 0], ["N", "4h", 0, 0.1414, 0.5], ["N", "8j", 0.1009, 0.2681, 0.59], ["N", "8j", 0.1005, 0.2751, 0.0911], ["H", "8j", 0.0753, 0.0482, 0.398], ["H", "8j", 0.1787, 0.2986, 0.6681], ["H", "8j", 0.1776, 0.306, 0.1687], ["H", "8j", 0.2018, 0.0487, 0.7766]], "relaxed_in": "r²SCAN+rVV10", "starting_structure": "a measured one from the Crystallography Open Database"}, "ground_state": {"method": "r²SCAN+rVV10", "program": "our DFT code", "energy_above_hull_meV_per_atom": 6, "magnetic_order": "none"}, "notes_on_the_results": {"notes": ["The band edges are HSE06's, by our DFT code, 6.2 eV apart. Aligned by the mean electrostatic potential, HSE06's valence-band top lies 0.70 eV below r²SCAN+rVV10's, and its conduction-band bottom 0.47 eV above r²SCAN+rVV10's, whose gap is 5.03 eV with the supercell's settings. Unless it is said below, a deep level stays put while those edges move, so its depth changes by that edge's shift.", "The defect's levels aren't settled, since at a charge of +1 a run didn't finish or didn't settle.", "The study goes on without counting those runs of the defect, so none of the numbers below is settled. As the Fermi level rises through the gap, the defect's charge goes from 0 to −1. (0/−1) lies 2.27 eV above the valence-band top and 3.93 eV below the conduction-band bottom: its hole traps itself on a pair of O that were 3.80 Å apart. That comes from the closed shell's own orbital, counted from the band edge, which avoids the self-interaction that spreads such a carrier. This level moves with that edge, so HSE06's shift is no part of its depth.", "At a charge of −1, it has 2 N at 2.60 Å, 4 O at 2.71 to 2.75 Å and 8 H at 2.98 to 3.14 Å, where Ca had 4 O at 2.36 to 2.38 Å, 2 N at 2.42 Å and 8 H at 2.84 to 2.89 Å. At a charge of 0 the defect has the trapped hole. It is shared by two O, which close from 3.80 to 2.17 Å and hold 50% and 45% of its orbital.", "Formation energy, not settled: 1.30 eV with the Fermi level in mid-gap (2.13 eV at the valence-band top and −1.80 eV at the conduction-band bottom), with chemical potentials, counted from the elements at 0 K, of −2.70 eV for K and −5.66 eV for Ca, in equilibrium with elemental C, solid CaCO₃ from the Materials Project, solid C₃H₃O₃N₃ from the Materials Project, solid NH₄CH₂O₂N from the Materials Project, solid KC₃H₂O₃N₃·H₂O and solid K₂C₃O₃N₃H. By these energies the crystal can't form from H₂, N₂ and O₂ at 1000 K and 1 bar (−0.71 eV for H, −1.03 eV for N and −1.10 eV for O), so, of the growths that its competing phases allow, the one that needs the least of those gases is taken, whether or not it is the best. Where the energy is below zero, the defect would form until it had moved the Fermi level. These energies put the crystal 4 meV per atom above its competing phases of other formulas, which is within the functional's error, so it is taken as level with them, which narrows the chemical potentials' range or fixes them.", "At a charge of 0 the defect can capture an electron from the conduction-band bottom, which frees 3.93 eV. Its luminescence isn't settled, since its levels aren't, so these numbers are only for information. The atoms then move, by 9.6 amu^½ Å in mass-weighted distance, and give 2.23 eV to phonons, so the emission peaks at 1.70 eV. Of that relaxation, 0.40 eV is the correction for the cell's size, mostly for the ions' polarisation beyond it. The motion and its forces are only those within the cell. By the forces that set off that motion, the phonons' mean energy is 119 meV, and so the Huang–Rhys factor is 19. That makes the band 1.21 eV wide at half its height in the cold, and 1.22 eV at 300 K. The two states' parabolas cross 0.32 eV up, which is the classical barrier to capture without light. Any error in HSE06's gap passes into these energies.", "At a charge of +1 at least one starting structure didn't settle, or rearranged the whole cell, and is left out."], "on_the_method": {"known_error": "This sort of defect wasn't checked systematically, but donors' levels deeper than 0.1 eV were 0.4 eV from measured ones on average, and anion vacancies' 0.6 eV; formation energies were 0.5 eV off for Schottky and Frenkel pairs, nearly all in halides, and a like calculation of neutral oxygen vacancies was 0.8 eV off."}}, "run_times": {"this_property": ["Our DFT code, r²SCAN single point, 2 runs (59 atoms): 14 s (24 k-points) and 21 s (80 k-points) on 16 vCPUs (AMD EPYC).", "Our DFT code, r²SCAN single point with band energies, 3 runs (59 atoms): from 17 s (24 k-points, bands at 32 k-points) to 23 s (36 k-points, bands at 4 k-points) on 16 vCPUs, summing to 62 s.", "Our DFT code, HSE06 single point with band energies (59 atoms, 12 k-points, bands at 3 k-points): 5.1 min on 16 vCPUs (Intel Xeon).", "Our DFT code, r²SCAN DFPT Γ-point phonons, permittivity and Born charges with their ground state (59 atoms, 24 k-points, further k-points of its own for the field's response): 4.2 min on 16 vCPUs (Intel Xeon).", "pydefect, finite-size charge corrections, 12 runs: 2 to 5 s each on 4 vCPUs (AMD EPYC), summing to 35 s.", "Its runs, timed or not, include those on the perfect crystal, and any on an element, but not those behind its hull of competing phases."]}}